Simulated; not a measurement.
{"formula": "La4RhTe2Se", "space_group": "P2/m", "property": "optical response and colour of a metal", "method": {"name": "r²SCAN+rVV10", "program": "dft", "known_error": "In our tests on 21 metals, its reflectance near 633 nm missed the measured one by 4 percentage points in the median, but by 19 to 28 in copper, TiN and AuAl₂, and in an earlier test by 38 in VN."}, "notes": ["The spectrum is that of independent particles, without local fields or spin–orbit coupling. The free electrons' damping isn't calculated, but taken as 0.1 eV. The transitions between bands are smeared by 0.1 eV, and their lifetimes, which would smooth peaks and dips, are left out.", "A reflectance is a flat surface's at normal incidence, and the colour is that of its mirror reflection in daylight. They and ε are means over polarisations. The film is free-standing and has that mean ε, and the sunlight is AM1.5G. The sphere is far smaller than the wavelength, and a value for a range is a mean over photon energy.", "r²SCAN+rVV10 misplaces the f levels of La, so the transitions from or to them are unreliable.", "The lowest plasmon is taken as the first energy at which ε₁ rises through zero with an ε₂ under 2, or under 5 if that zero is sharp. The strongest peak of energy loss can lie far higher. Over 8 eV ε₁ often grazes zero, so the plasmon can be many eV wide, and another zero could have counted. Its energy hasn't been tested against measurement."], "structure": {"cell": {"a": 7.735, "b": 4.297, "c": 7.877, "beta": 109.63}, "sites": [["La", "2m", 0.256, 0, 0.769], ["La", "2n", 0.2162, 0.5, 0.2071], ["Rh", "1a", 0, 0, 0], ["Te", "1f", 0, 0.5, 0.5], ["Te", "1g", 0.5, 0, 0.5], ["Se", "1e", 0.5, 0.5, 0]], "relaxed_in": "r²SCAN+rVV10", "starting_structure": "a calculated one from the Alexandria database"}, "values": {"unscreened_plasma_energy_of_free_electrons_eV": 2.24, "least_unscreened_plasma_energy_over_polarisations_eV": 1.63, "polarisation_of_plasmon_and_onset": "in the direction in which the crystal conducts best", "lowest_plasmon_eV": 13.31, "interband_onset_eV": null, "reflectance_percent": {"450 nm": 34, "550 nm": 28, "633 nm": 29, "650 nm": 29}, "permittivity_at_633_nm": {"ε1": 5.9, "ε2": 6.4}, "interband_ε2": {"0.5 eV": 35, "0.75 eV": 17, "1 eV": 8.4, "1.25 eV": 5.6, "1.5 eV": 6.1, "2 eV": 6.3, "3 eV": 8.1, "5 eV": 9.6}, "colour_CIELAB": {"L*": 61, "a*": 1, "b*": -6, "C*": 6}, "sunlight_absorbed_by_an_opaque_piece_percent": 64, "daylight_through_a_10_nm_film_percent": 52, "width_of_hyperbolic_range_eV": 0.0, "absorption_of_a_small_sphere_in_water_um2_per_um3": {"400 to 700 nm": 12, "700 to 1350 nm": 11}, "mean_interband_ε2_from_800_to_2500_nm": 12}, "ground_state": {"method": "r²SCAN+rVV10", "program": "dft", "energy_above_hull_meV_per_atom": 33, "magnetic_order": "none"}, "notes_on_the_results": {"notes": ["The free electrons' plasma energy is 2.24 eV (2.7 along b, 2.2 at 42° from c and 1.6 at 23° from a). The plasmon is given for light polarised in the direction in which the crystal conducts best. That polarisation's ε₁ first rises through zero at 1.28 eV, but with an ε₂ of 4.1 that is too damped to count as a plasmon. With such a loss a zero counts only if its width is under a fifth of its energy, and this one's width is 0.29 eV, which depends on the assumed damping. The lowest zero that is sharp, or has little loss, is the plasmon at 13.31 eV.", "Up to 8 eV, the mean ε₂ of the transitions between bands has local peaks of 7.4 at 1.7 eV and 11 at 4.7 eV. For light polarised in the direction in which the crystal conducts best, the ε₂ of the transitions between bands is already over 1 at 0.3 eV, the lowest energy that is looked at, so no onset is given. A clear window, in which it stays under 1 just above the plasmon, is looked for only where the plasmon lies under 5 eV.", "At 633 nm, depending on the polarisation, the reflectance runs from 26 to 32%, a contrast of 6 points.", "Between 0.5 and 5 eV, a small sphere of it in water absorbs with its most prominent peak at 1.19 eV, where its cross-section for each volume is 16 μm² per μm³ and ε is −2.9 + 5.1i for the polarisation that absorbs most. By 5 eV that cross-section has risen further, to 46. The sphere's plasmon needs ε₁ near −3.5 and a small ε₂.", "From 0.41 eV to 1.28 eV, ε₁ is negative for one polarisation and positive for another, and that is the widest of several such stretches. But to count as hyperbolic it has to be larger in size than ε₂ in both, and no such range is 0.05 eV wide. Within that stretch it comes nearest at 1.16 eV, where ε is −3.8 + 5.7i along b and 5.7 + 8.7i at 29° from a."]}, "run_times": {"this_property": ["r²SCAN+rVV10 single point with independent-particle optics (8 atoms, 250 k-points, 176 bands, k·p interpolation between the k-points): 65 s on 16 vCPUs (AMD EPYC)."]}}